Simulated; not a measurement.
{"formula": "RbAcF4", "space_group": "P4/mmm", "property": "relaxed structure and formation energy", "method": {"name": "r²SCAN", "program": "dft", "known_error": "On oxides and halides in our tests, it missed measured formation enthalpies by 0.07 eV per atom and volumes by 1% on average."}, "notes": ["A learned potential took the relaxation's first steps, and DFT finished it. No distortion of lower symmetry was looked for, except any that an order of spins or orbitals brings, so the crystal may be unstable against one.", "The values with spin–orbit coupling rest on a further run, with no atom moved. All the others leave it out.", "The hull is built from a list of measured and predicted phases of these elements, in the same method. Most of those were relaxed by a learned potential and then loosely by DFT, which in a few left the potential's cell as it was.", "The formation energy is relative to bcc Rb, fcc Ac and F₂ molecules.", "Actinium has no stable isotope, so this crystal is radioactive.", "The gap of a halide in r²SCAN is typically 25 to 35% too narrow, by our tests."], "structure": {"cell": {"a": 4.24, "c": 6.531}, "sites": [["Rb", "1a", 0, 0, 0], ["Ac", "1d", 0.5, 0.5, 0.5], ["F", "4i", 0, 0.5, 0.2899]], "relaxed_in": "r²SCAN", "before_relaxation": {"source": "a calculated one from the Alexandria database", "space_group": "P4/mmm", "cell": {"a": 4.262, "c": 6.644}, "sites": [["Rb", "1a", 0, 0, 0], ["Ac", "1d", 0.5, 0.5, 0.5], ["F", "4i", 0, 0.5, 0.2918]]}}, "values": {"formation_energy_eV_per_atom": -4.014, "energy_above_hull_meV_per_atom": 21, "cohesive_energy_eV_per_atom": 5.31, "band_gap_eV": 7.03, "gap_is_direct": false, "least_direct_gap_eV": 7.29, "density_g_per_cm3": 5.49, "volume_Å3_per_atom": 19.57, "magnetic_order": "none", "formation_energy_with_spin_orbit_eV_per_atom": -4.011, "band_gap_with_spin_orbit_eV": 7.03, "least_direct_gap_with_spin_orbit_eV": 7.07, "dimensions_of_bonding": 3, "is_polar": false, "nearest_neighbours_Å": {"Ac–F": 2.53, "Rb–F": 2.84}, "neighbours": {"Rb": "8 F at 2.84 Å [distorted RbF₈ cube]", "Ac": "8 F at 2.53 Å [AcF₈ cube]", "F": "2 Ac at 2.53 Å (114° apart) and 2 Rb at 2.84 Å"}, "lowest_mixture_of_other_formulas": [{"formula": "AcF3", "space_group": "P6_3cm", "share_of_atoms": 0.667, "formation_energy_eV_per_atom": -4.577, "structure_is_by_analogy": true}, {"formula": "RbF", "space_group": "Fm-3m", "share_of_atoms": 0.333, "formation_energy_eV_per_atom": -2.87, "structure_is_from": "the Materials Project"}], "energy_above_that_mixture_meV_per_atom": -6}, "notes_on_the_results": {"notes": ["Through its 8 F, Ac shares edges with 4 Ac. That count leaves out Rb.", "The crystal lies 21 meV per atom above another structure of this formula, one built by analogy with a form of RbLaF₄, in space group Pnma. That structure has a formation energy of −4.036 eV per atom and 18.0 Å³ per atom, and is listed with 24 atoms in its primitive cell. On its own mesh of k-points, that structure's gap is 7.4 eV in r²SCAN.", "No moments survive from a start with parallel spins.", "The band gap is indirect, from M to Γ. The least direct gap lies at Γ."]}, "run_times": {"relaxation_and_ground_state": ["The learned potential PET-MAD, first guess at the structure, which DFT may not use (6 atoms): 15 s on 4 vCPUs (AMD EPYC).", "r²SCAN single point, 3 runs (6 atoms): from 5 s (75 k-points) to 10 s (72 k-points, spin-polarised) on 4 vCPUs (AMD EPYC), summing to 22 s.", "r²SCAN relaxation (6 atoms, 72 k-points, 7 steps): 19 s on 4 vCPUs (AMD EPYC).", "r²SCAN single point with band energies, 2 runs (6 atoms, 72 k-points): 4 s (bands at 12 k-points) and 8 s (bands at 78 k-points) on 4 vCPUs (AMD EPYC).", "r²SCAN+SOC single point with band energies (6 atoms, 75 k-points, bands at 12 k-points): 24 s on 4 vCPUs (AMD EPYC).", "Together these used 6.1 vCPU-minutes."]}}